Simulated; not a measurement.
{"formula": "Y3Mg2In4", "space_group": "C2/m", "property": "Bader charges", "method": {"name": "r²SCAN, with Bader's analysis of the density", "program": "our DFT code", "known_error": "In our tests on over 100 crystals, our DFT code's and VASP's mean charges of an element differed by 0.01 e in the median, and by about 0.3 e at most, in perchlorates, where our DFT code's match a calculation with all the electrons."}, "notes": ["Sites are numbered by element in the order of the structure's list, and are given only where an element's atoms differ by 0.05 e or more.", "A Bader charge is not an oxidation state: in a salt it's usually smaller, and in an alloy it also counts how the atoms share the space.", "Our own script averages the atoms' charges, and gives any maximum of the density on a bond between two like atoms of a non-metal or metalloid to those atoms.", "Electrons between the atoms, as in an electride, count as an atom's unless the density has a maximum there."], "values": {"mean_charges_e": {"Y": 1.38, "Mg": 1.33, "In": -1.7}, "charges_of_unlike_sites_e": {"In1": -1.99, "In2": -1.41}, "mean_basin_volumes_Å3": {"Y": 19.3, "Mg": 8.6, "In": 37.8}}, "structure": {"cell": {"a": 11.18, "b": 4.912, "c": 9.256, "beta": 117.25}, "sites": [["Y", "2a", 0, 0, 0], ["Y", "4i", 0.3369, 0, 0.3321], ["Mg", "4i", 0.384, 0, 0.7148], ["In", "4i", 0.0623, 0, 0.392], ["In", "4i", 0.2853, 0, 0.9452]], "relaxed_in": "r²SCAN", "starting_structure": "a calculated one from the Alexandria database"}, "ground_state": {"method": "r²SCAN", "program": "our DFT code", "energy_above_hull_meV_per_atom": 41, "magnetic_order": "none"}, "run_times": {"this_property": ["Our DFT code, r²SCAN single point with Bader charges (9 atoms, 400 k-points): 9 s on 16 vCPUs (AMD EPYC)."]}}